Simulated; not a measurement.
{"formula": "CaCu2F6", "space_group": "C2/m", "property": "infrared spectrum", "method": {"name": "r²SCAN, from the harmonic vibrations at Γ and the Born charges, with those charges from Berry phases, and with the electronic permittivity in HSE06", "program": "dft", "known_error": "In our tests of r²SCAN on 200 measured infrared and Raman lines of 41 crystals, half of the frequencies were within 1.6% and nine in ten within 7%, soft ones worst, but no intensity was compared with a measurement; none of those tests was on a magnet."}, "notes": ["In our tests HSE06's electronic permittivity was 5% below the measured one in MnO, and 7 to 25% below PBEsol+U's in four oxides.", "By symmetry, the optical modes are 8Ag + 4Bg, seen in Raman spectra alone; and 4Au + 8Bu, seen in infrared spectra alone.", "Only a few kinds of bond are examined in naming a mode's motion, so it may also stretch others.", "The magnetic order has less symmetry than the atoms, and the modes are averaged over its domains, so any splitting that it causes is left out.", "The lines are at their harmonic, transverse frequencies. Stability away from Γ wasn't calculated. Intensities are areas, averaged over directions and for a mole of the formula as it's written. A relative one has the largest as 100, and is null where symmetry forbids the line. Brackets give the direction of the field that is absorbed. Only the main shares of the kinetic energy are given.", "The remaining notes are on the crystal's structure and ground state.", "r²SCAN can choose the wrong magnetic order, or give one to a crystal that really has none."], "caution": "The crystal's structure or ground state is in some doubt; see the notes after the results.", "structure": {"cell": {"a": 10.627, "b": 3.816, "c": 7.186, "beta": 123.77}, "sites": [["Ca", "2a", 0, 0, 0], ["Cu", "4i", 0.175, 0, 0.6083], ["F", "4i", -0.0009, 0, 0.6863], ["F", "4i", 0.2949, 0, 0.3909], ["F", "4i", 0.3513, 0, 0.899]], "relaxed_in": "r²SCAN", "starting_structure": "a calculated one from the Alexandria database"}, "values": {"infrared_active_lines": 12, "strongest_line_cm-1": 477, "its_intensity_km_per_mol": 545, "total_intensity_km_per_mol": 2120, "highest_polar_longitudinal_frequency_cm-1": 592, "lines": [{"frequency_cm-1": 76, "symmetry": "Ag", "relative_intensity": null, "raman_active": true, "kinetic_energy": "F 54%, Cu 46%"}, {"frequency_cm-1": 81, "symmetry": "Bu (⊥ b)", "relative_intensity": 16, "raman_active": false, "kinetic_energy": "F 75%, Ca 24%"}, {"frequency_cm-1": 88, "symmetry": "Bg", "relative_intensity": null, "raman_active": true, "kinetic_energy": "Cu 56%, F 44%"}, {"frequency_cm-1": 146, "symmetry": "Bu (⊥ b)", "relative_intensity": 24, "raman_active": false, "kinetic_energy": "F 58%, Cu 28%"}, {"frequency_cm-1": 147, "symmetry": "Ag", "relative_intensity": null, "raman_active": true, "kinetic_energy": "F 74%, Cu 26%"}, {"frequency_cm-1": 148, "symmetry": "Au (∥ b)", "relative_intensity": 7, "raman_active": false, "kinetic_energy": "Ca 50%, F 43%"}, {"frequency_cm-1": 173, "symmetry": "Bg", "relative_intensity": null, "raman_active": true, "kinetic_energy": "F 80%, Cu 20%"}, {"frequency_cm-1": 174, "symmetry": "Ag", "relative_intensity": null, "raman_active": true, "kinetic_energy": "F 51%, Cu 49%"}, {"frequency_cm-1": 175, "symmetry": "Bu (⊥ b)", "relative_intensity": 25, "raman_active": false, "kinetic_energy": "F 55%, Cu 25%, Ca 20%"}, {"frequency_cm-1": 190, "symmetry": "Au (∥ b)", "relative_intensity": 4, "raman_active": false, "kinetic_energy": "F 63%, Cu 27%"}, {"frequency_cm-1": 208, "symmetry": "Ag", "relative_intensity": null, "raman_active": true, "kinetic_energy": "F 87%"}, {"frequency_cm-1": 231, "symmetry": "Bu (⊥ b)", "relative_intensity": 15, "raman_active": false, "kinetic_energy": "F 50%, Ca 49%"}, {"frequency_cm-1": 255, "symmetry": "Ag", "relative_intensity": null, "raman_active": true, "kinetic_energy": "F 70%, Cu 30%"}, {"frequency_cm-1": 278, "symmetry": "Bu (⊥ b)", "relative_intensity": 6, "raman_active": false, "kinetic_energy": "F 70%, Ca 16%"}, {"frequency_cm-1": 301, "symmetry": "Bg", "relative_intensity": null, "raman_active": true, "kinetic_energy": "F 91%"}, {"frequency_cm-1": 321, "symmetry": "Ag", "relative_intensity": null, "raman_active": true, "kinetic_energy": "F 94%", "motion": "stretches Cu–F"}, {"frequency_cm-1": 322, "symmetry": "Bu (⊥ b)", "relative_intensity": 44, "raman_active": false, "kinetic_energy": "F 48%, Ca 47%"}, {"frequency_cm-1": 324, "symmetry": "Au (∥ b)", "relative_intensity": 67, "raman_active": false, "kinetic_energy": "F 70%, Ca 26%"}, {"frequency_cm-1": 440, "symmetry": "Bu (⊥ b)", "relative_intensity": 5, "raman_active": false, "kinetic_energy": "F 98%", "motion": "stretches Cu–F"}, {"frequency_cm-1": 474, "symmetry": "Ag", "relative_intensity": null, "raman_active": true, "kinetic_energy": "F 95%", "motion": "stretches Cu–F"}, {"frequency_cm-1": 477, "symmetry": "Bu (⊥ b)", "relative_intensity": 100, "raman_active": false, "kinetic_energy": "F 64%, Cu 36%", "motion": "stretches Cu–F"}, {"frequency_cm-1": 495, "symmetry": "Au (∥ b)", "relative_intensity": 76, "raman_active": false, "kinetic_energy": "F 83%, Cu 16%", "motion": "stretches Cu–F"}, {"frequency_cm-1": 504, "symmetry": "Bg", "relative_intensity": null, "raman_active": true, "kinetic_energy": "F 85%, Cu 15%", "motion": "stretches Cu–F"}, {"frequency_cm-1": 510, "symmetry": "Ag", "relative_intensity": null, "raman_active": true, "kinetic_energy": "F 76%, Cu 24%", "motion": "stretches Cu–F"}]}, "ground_state": {"method": "r²SCAN", "program": "dft", "energy_above_hull_meV_per_atom": 48, "magnetic_order": "antiferromagnetic"}, "notes_on_the_results": {"notes": ["The Born charges, as means over directions and each element's atoms, are 2.44 for Ca, 2.07 for Cu and −1.10 for F. A line's dipole needn't follow from the mean Born charges, since their principal values run from 1.65 to 2.36 for Cu and from −1.88 to −0.61 for F.", "The remaining notes are on the crystal's structure and ground state.", "Without a U, the gap in r²SCAN of a compound with moments on an open d shell can be several times too narrow."]}, "run_times": {"this_property": ["r²SCAN finite-difference Γ-point phonons with their ground state (18 atoms, 72 k-points, spin-polarised): 6.3 min on 16 vCPUs (Intel Xeon).", "r²SCAN single point with Berry-phase polarisation, 28 runs (18 atoms, 100 k-points, spin-polarised): 14 to 41 s each on 16 vCPUs, summing to 12 min.", "HSE06 single point (18 atoms, 24 k-points, spin-polarised): 23 s on 16 vCPUs (AMD EPYC).", "HSE06 DFPT permittivity and Born charges with their ground state (18 atoms, 24 k-points, further k-points of its own for the field's response, spin-polarised): 5.1 min on 32 vCPUs (AMD EPYC).", "Together these used 7.8 vCPU-hours."]}}